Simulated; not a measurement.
{"formula": "Sc3C2F", "space_group": "Immm", "property": "optical response and colour of a metal", "method": {"name": "r²SCAN", "program": "dft", "known_error": "In our tests on 21 metals, its reflectance near 633 nm missed the measured one by 4 percentage points in the median, but by 19 to 28 in copper, TiN and AuAl₂, and in an earlier test by 38 in VN."}, "notes": ["The spectrum is that of independent particles, without local fields or spin–orbit coupling. The free electrons' damping isn't calculated, but taken as 0.1 eV. The transitions between bands are smeared by 0.1 eV, and their lifetimes, which would smooth peaks and dips, are left out.", "A reflectance is a flat surface's at normal incidence, and the colour is that of its mirror reflection in daylight. They and ε are means over polarisations. The film is free-standing and has that mean ε, and the sunlight is AM1.5G. The sphere is far smaller than the wavelength, and a value for a range is a mean over photon energy. The dip is the lowest clear local minimum from 390 to 750 nm, and its place is only rough."], "caution": "Some of these results are doubtful; see the notes after them.", "structure": {"cell": {"a": 3.314, "b": 4.624, "c": 10.038}, "sites": [["Sc", "2a", 0, 0, 0], ["Sc", "4i", 0, 0, 0.3138], ["C", "4j", 0.5, 0, 0.1621], ["F", "2d", 0.5, 0, 0.5]], "relaxed_in": "r²SCAN", "starting_structure": "a guess, made by putting other elements into another crystal's structure, and relaxing or resizing it with learned potentials"}, "values": {"unscreened_plasma_energy_of_free_electrons_eV": null, "polarisation_of_plasmon_and_onset": "none, as they are those of the mean ε", "lowest_plasmon_eV": null, "interband_onset_eV": null, "reflectance_percent": {"450 nm": 30, "550 nm": 33, "633 nm": 34, "650 nm": 34}, "permittivity_at_633_nm": {"ε1": 7.8, "ε2": 8.5}, "dip_in_reflectance": {"wavelength_nm": 400, "reflectance_percent": 28}, "interband_ε2": {"0.5 eV": 11, "0.75 eV": 9.7, "1 eV": 9.6, "1.25 eV": 9.2, "1.5 eV": 8.6, "2 eV": 8.4, "3 eV": 6.4, "5 eV": 8.4}, "colour_CIELAB": {"L*": 64, "a*": 0, "b*": 4, "C*": 4}, "sunlight_absorbed_by_an_opaque_piece_percent": 65, "daylight_through_a_10_nm_film_percent": 45, "width_of_hyperbolic_range_eV": 0.0, "absorption_of_a_small_sphere_in_water_um2_per_um3": {"400 to 700 nm": 13, "700 to 1350 nm": 5.0}, "mean_interband_ε2_from_800_to_2500_nm": 9.5}, "ground_state": {"method": "r²SCAN", "program": "dft", "energy_above_hull_meV_per_atom": 0, "magnetic_order": "none"}, "notes_on_the_results": {"notes": ["In this method it is a semimetal, whose few free carriers depend on how the Fermi level is smeared. Their plasma energy comes out about 0.5 eV (0.6 along a, 0.4 along b and 0.4 along c), which is too rough to count as a value, and the plasmon gets none either.", "Up to 8 eV, the mean ε₂ of the transitions between bands has local peaks of 11 at 0.5 eV and 8.7 at 4.4 eV. It is already over 1 at 0.3 eV, the lowest energy that is looked at, so no onset is given.", "At 633 nm, depending on the polarisation, it reflects 34% along a, 36% along b and 31% along c, a contrast of 4 points by the unrounded values.", "The absorption of a small sphere of it in water has no strong, clear peak between 0.5 and 5 eV, but rises to 43 μm² per μm³ by 5 eV. The sphere's plasmon needs ε₁ near −3.5 and a small ε₂.", "From 6.82 eV to 8 eV, the highest that is looked at, ε₁ is negative for one polarisation and positive for another, and that is the widest of several such stretches. But to count as hyperbolic it has to be larger in size than ε₂ in both, and no such range is 0.05 eV wide. Within that stretch it comes nearest at 7.99 eV, where ε is −0.53 + 4.7i along a, 1.2 + 2.9i along b and −1.5 + 3.7i along c.", "The remaining notes are on the crystal's structure and ground state.", "The ground state's bands, in r²SCAN, touch or overlap only slightly, and that functional can close a real gap."]}, "run_times": {"this_property": ["r²SCAN single point with independent-particle optics (6 atoms, 960 k-points, 40 empty bands): 16 min on 4 vCPUs (AMD EPYC)."]}}